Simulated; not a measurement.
{"formula": "Ti5Bi4", "space_group": "I4/m", "property": "electric field gradients and quadrupole couplings", "method": {"name": "r²SCAN", "program": "dft", "known_error": "In our tests on 74 crystals, none a known magnet or with a U, 83 quadrupole couplings lay typically 10% from the measured ones, but small ones can be far off, and in four salts with nearly degenerate d orbitals Fe's Mössbauer splittings were mostly 1.6 to 3 times too large."}, "notes": ["The gradients are for atoms at rest. Vzz is the tensor's principal value of largest size. A coupling is the size of eQVzz/h, for the isotope's tabulated quadrupole moment Q (Stone, IAEA, INDC(NDS)-0833, 2021, and for Bi arXiv:2503.19488). A site's number counts its element's sites in the structure's order. The gradients are calculated with harder PAW data than usual, which can change the gradients at elements other than Bi by about a tenth.", "Spin–orbit coupling is left out, which can move the gradients at and beside Bi. In our tests it moved some heavy elements' by next to nothing, and Bi's in Bi₂Se₃ by over half.", "The gradients are those of the magnetic state, whose order, uneven filling of the orbitals or slight distortion can give a site a gradient or an asymmetry that the structure's symmetry forbids. Where it makes a site's atoms differ, the largest is given. An NQR line leaves out the hyperfine field of that order, which would split it.", "The remaining notes are on the crystal's structure and ground state.", "r²SCAN can give a metal moments that are too large, or that the real one lacks, and can choose the wrong order."], "caution": "Some of these results are doubtful; see the notes after them.", "values": {"sites": {"Ti1": {"Vzz_1e21_V_per_m2": -2.17, "asymmetry": 0.0, "isotope": "49Ti", "quadrupole_coupling_size_MHz": 12.9, "highest_NQR_line_MHz": 2.77}, "Ti2": {"Vzz_1e21_V_per_m2": -1.26, "asymmetry": 0.63, "isotope": "49Ti", "quadrupole_coupling_size_MHz": 7.51, "highest_NQR_line_MHz": 1.54}, "Bi": {"Vzz_1e21_V_per_m2": -26.7, "asymmetry": 0.36, "Vzz_axis": "at right angles to c", "isotope": "209Bi", "quadrupole_coupling_size_MHz": 273, "highest_NQR_line_MHz": 44.9}}}, "structure": {"cell": {"a": 10.535, "c": 3.886}, "sites": [["Ti", "2a", 0, 0, 0], ["Ti", "8h", 0.3167, 0.3873, 0], ["Bi", "8h", 0.0637, 0.2818, 0]], "relaxed_in": "r²SCAN", "starting_structure": "a calculated one from the Alexandria database"}, "ground_state": {"method": "r²SCAN", "program": "dft", "energy_above_hull_meV_per_atom": 0, "magnetic_order": "ferromagnetic"}, "notes_on_the_results": {"notes": ["By Löwdin's projections, Bi's p orbital along the axis of Vzz holds 1.34 electrons, and the two across it 1.21 each on average. These counts move charge from anions to cations, so they compare only between sites with like neighbours, and to about 0.03 electron. In our tests an imbalance of under 0.2 electron followed the gradient poorly.", "At Ti1 and Ti2, a coarser mesh of k-points may change the gradient by up to a quarter, or by 0.04 × 10²¹ V/m² where it is small."]}, "run_times": {"this_property": ["r²SCAN single point with electric field gradients, 2 runs (9 atoms, spin-polarised, 800 eV cutoff): 2.1 min (1,029 k-points) and 3.2 min (2,187 k-points) on 16 vCPUs (AMD EPYC).", "r²SCAN single point (9 atoms, 648 k-points, spin-polarised): 41 s on 16 vCPUs (AMD EPYC).", "Together these used 96 vCPU-minutes."]}}